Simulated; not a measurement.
{"material": "Al(001) on AlN(11−20) (wurtzite structure)", "family": "metal films on covalent crystals", "design": {"metal": "Al(001)", "substrate": "AlN(11-20)"}, "interface": "Al(001) on AlN(11−20) (wurtzite structure)", "metal_structure": "fcc", "model": "A clean film on a clean face, at 0 K. It is strained to a common cell with at least six of its atoms to a layer, and never to a smaller one or a multiple of that, even where the two lattices match, so it usually meets the face at many different sites. The work of adhesion is the work to part them, or twice the metal's surface energy if that is less. The contact angle follows from it by the Young–Dupré equation.", "method": "r²SCAN+rVV10 with PAW at 450 eV, in the DFT code. The learned potential PET-MAD searched for the face's reconstruction and the film's placing, and DFT relaxed the lowest that it found, with the ceramic's lower half held and the film's outer layers rigid. There is no dipole correction. Each material's crystal and surface energy, and an insulator's band edges, were calculated once beforehand, and aren't among this design's timed runs.", "check_against_measurements": {"summary": "This method failed its check. The work of adhesion was compared with published wetting, mostly read at second hand. Nearly all is of liquid drops, whose works were divided by 0.78, the median ratio of the liquids' measured tensions to the calculated surface energies. On 27 pairs, changes were 0.65 J/m² off, where 0.45 was allowed and predicting none gives 0.61, and the values were 0.7 J/m² too high on average, perhaps because the measured faces were oxidised. Changes of metal on one crystal were 0.44 off, against 0.70, and changes of crystal 0.92, against 0.36. The angle was not scored, and the height and the barrier are unchecked. Only six of the listed crystals were compared, and no film of Sb, Bi or a compound.", "properties": {}}, "caution": "Some of these results are doubtful; see the notes after them.", "work_of_adhesion_J_per_m2": 1.96, "work_to_part_J_per_m2": 1.96, "work_to_part_before_sides_relax_J_per_m2": 2.9, "work_to_part_by_PET_MAD_J_per_m2": 1.73, "given_back_as_sides_relax_J_per_m2": {"film": 0.51, "ceramic": 0.43}, "contact_angle_degrees": 50, "metal_surface_energy_J_per_m2": 1.2, "ceramic_surface_energy_mean_of_both_faces_J_per_m2": 2.71, "first_layer_above_highest_ceramic_atom_angstrom": 2.02, "first_layer_to_nearest_ceramic_atom": {"Al–Al": {"least_angstrom": 2.58, "mean_angstrom": 2.73, "film_atoms": 10, "film_atoms_near_the_least": 10, "near_means_within_angstrom": 0.35}, "Al–N": {"least_angstrom": 1.92, "mean_angstrom": 2.51, "film_atoms": 10, "film_atoms_near_the_least": 6, "near_means_within_angstrom": 0.35}}, "in_the_top_angstrom_of_a_cell_of_the_bare_face": "2 N and 2 Al", "area_angstrom2": 80.2, "film_principal_strains": [0.0577, -0.0474], "angle_as_laid_between_film_shortest_in_plane_bond_and_face_shortest_repeat_degrees": 0.0, "k_mesh": [5, 2, 1], "electron_barrier_with_HSE06_edges_eV": 2.27, "ceramic_HSE06_gap_on_its_mesh_eV": 5.63, "barrier_range_over_the_middle_atoms_eV": 0.14, "barrier_definition": "The bulk's HSE06 conduction edge, lined up on the electrostatic potential at the slab's middle atoms, less the slab's r²SCAN+rVV10 Fermi level. The range is the span of those atoms' line-ups. That span is between single sites of a thin, relaxed slab, and isn't the mean's error. In 173 test designs the innermost atoms alone moved the mean by at most about 0.25 eV.", "bulk_HSE06_and_r2SCAN_edges_seconds_on_16_CPUs": 20, "structure_relaxed_by_PET_MAD": {"cell_angstrom": [[-5.374, 0.0, 0.0], [0.0, -14.918, 0.0], [0.0, 0.0, 27.109]], "elements": ["Al", "Al", "Al", "Al", "Al", "Al", "N", "N", "N", "N", "N", "N", "Al", "Al", "Al", "N", "N", "N", "Al", "Al", "Al", "N", "N", "N", "Al", "Al", "Al", "N", "N", "N", "Al", "Al", "Al", "N", "N", "N", "Al", "Al", "Al", "Al", "Al", "Al", "N", "N", "N", "N", "N", "N", "Al", "Al", "Al", "Al", "Al", "Al", "N", "N", "N", "N", "N", "N", "Al", "Al", "Al", "N", "N", "N", "Al", "Al", "Al", "N", "N", "N", "Al", "Al", "Al", "Al", "Al", "Al", "Al", "Al", "Al", "Al", "Al", "Al", "Al", "Al", "Al", "Al", "Al", "Al", "Al", "Al", "Al", "Al", "Al", "Al", "Al", "Al", "Al", "Al", "Al", "Al", "Al", "Al", "Al", "Al", "Al", "Al", "Al", "Al", "Al", "Al"], "positions_angstrom": [[-0.736, -10.03, 5.665], [-0.736, -5.057, 5.665], [-0.736, -0.084, 5.665], [-4.64, -7.544, 5.665], [-4.64, -2.571, 5.665], [-4.64, -12.517, 5.665], [-0.895, -6.821, 5.5], [-0.895, -1.849, 5.5], [-0.895, -11.794, 5.5], [-4.481, -9.308, 5.5], [-4.481, -4.335, 5.5], [-4.481, -14.28, 5.5], [-3.575, -9.928, 6.987], [-3.575, -4.956, 6.987], [-3.575, -14.901, 6.987], [-3.582, -6.853, 7.018], [-3.582, -1.881, 7.018], [-3.582, -11.826, 7.018], [-1.8, -7.442, 6.987], [-1.8, -2.469, 6.987], [-1.8, -12.414, 6.987], [-1.794, -9.339, 7.019], [-1.794, -4.367, 7.019], [-1.794, -14.312, 7.019], [-0.896, -9.942, 8.59], [-0.896, -4.969, 8.59], [-0.896, -14.914, 8.59], [-0.896, -6.867, 8.59], [-0.896, -1.894, 8.59], [-0.896, -11.84, 8.59], [-4.479, -7.456, 8.59], [-4.479, -2.483, 8.59], [-4.479, -12.428, 8.59], [-4.479, -9.353, 8.59], [-4.479, -4.38, 8.59], [-4.479, -14.326, 8.59], [-3.582, -9.95, 10.118], [-3.579, -4.965, 10.133], [-3.579, -14.921, 10.13], [-1.802, -7.454, 10.121], [-1.785, -2.481, 10.136], [-1.795, -12.442, 10.116], [-3.589, -6.86, 10.149], [-3.582, -1.901, 10.162], [-3.58, -11.843, 10.147], [-1.802, -9.345, 10.131], [-1.784, -4.38, 10.16], [-1.786, -14.336, 10.154], [-0.902, -9.951, 11.647], [-0.885, -4.988, 11.698], [-0.88, -14.907, 11.704], [-4.495, -7.475, 11.673], [-4.47, -2.494, 11.717], [-4.482, -12.424, 11.684], [-0.901, -6.877, 11.709], [-0.876, -1.889, 11.722], [-0.891, -11.828, 11.669], [-4.5, -9.355, 11.676], [-4.477, -4.39, 11.729], [-4.472, -14.316, 11.714], [-3.61, -9.933, 13.218], [-3.569, -5.036, 13.229], [-3.53, 0.012, 13.208], [-3.597, -6.92, 13.224], [-3.544, -1.874, 13.237], [-3.602, -11.808, 13.251], [-1.817, -7.505, 13.203], [-1.789, -2.516, 13.216], [-1.818, -12.367, 13.204], [-1.817, -9.386, 13.194], [-1.797, -4.402, 13.23], [-1.79, -14.257, 13.211], [-3.911, -16.967, 15.098], [-3.945, -14.202, 15.763], [-4.83, -11.976, 14.726], [-4.136, -7.53, 14.978], [-4.077, -19.653, 15.81], [-6.494, -16.829, 15.758], [-6.55, -14.23, 15.016], [-6.168, -9.746, 14.763], [-6.721, -7.408, 15.846], [-6.67, -19.61, 15.047], [-5.22, -18.156, 17.676], [-5.233, -15.238, 17.706], [-4.908, -12.072, 17.471], [-5.101, -9.138, 17.537], [-5.229, -6.246, 17.675], [-2.533, -18.225, 17.546], [-2.511, -15.357, 17.623], [-2.194, -12.529, 17.18], [-2.427, -9.74, 17.164], [-2.576, -6.133, 17.691], [-3.844, -16.661, 19.614], [-3.844, -13.678, 19.614], [-3.844, -10.694, 19.614], [-3.844, -7.71, 19.614], [-3.844, -19.645, 19.614], [-6.532, -16.661, 19.614], [-6.532, -13.678, 19.614], [-6.532, -10.694, 19.614], [-6.532, -7.71, 19.614], [-6.532, -19.645, 19.614], [-5.188, -18.153, 21.609], [-5.188, -15.17, 21.609], [-5.188, -12.186, 21.609], [-5.188, -9.202, 21.609], [-5.188, -6.219, 21.609], [-2.501, -18.153, 21.609], [-2.501, -15.17, 21.609], [-2.501, -12.186, 21.609], [-2.501, -9.202, 21.609], [-2.501, -6.219, 21.609]]}, "structure_relaxed_by_DFT": {"cell_angstrom": [[-5.374, 0.0, 0.0], [0.0, -14.918, 0.0], [0.0, 0.0, 27.109]], "elements": ["Al", "Al", "Al", "Al", "Al", "Al", "N", "N", "N", "N", "N", "N", "Al", "Al", "Al", "N", "N", "N", "Al", "Al", "Al", "N", "N", "N", "Al", "Al", "Al", "N", "N", "N", "Al", "Al", "Al", "N", "N", "N", "Al", "Al", "Al", "Al", "Al", "Al", "N", "N", "N", "N", "N", "N", "Al", "Al", "Al", "Al", "Al", "Al", "N", "N", "N", "N", "N", "N", "Al", "Al", "Al", "N", "N", "N", "Al", "Al", "Al", "N", "N", "N", "Al", "Al", "Al", "Al", "Al", "Al", "Al", "Al", "Al", "Al", "Al", "Al", "Al", "Al", "Al", "Al", "Al", "Al", "Al", "Al", "Al", "Al", "Al", "Al", "Al", "Al", "Al", "Al", "Al", "Al", "Al", "Al", "Al", "Al", "Al", "Al", "Al", "Al", "Al", "Al"], "positions_angstrom": [[-0.736, -10.03, 5.665], [-0.736, -5.057, 5.665], [-0.736, -0.084, 5.665], [-4.64, -7.544, 5.665], [-4.64, -2.571, 5.665], [-4.64, -12.517, 5.665], [-0.895, -6.821, 5.5], [-0.895, -1.849, 5.5], [-0.895, -11.794, 5.5], [-4.481, -9.308, 5.5], [-4.481, -4.335, 5.5], [-4.481, -14.28, 5.5], [-3.575, -9.928, 6.987], [-3.575, -4.956, 6.987], [-3.575, -14.901, 6.987], [-3.582, -6.853, 7.018], [-3.582, -1.881, 7.018], [-3.582, -11.826, 7.018], [-1.8, -7.442, 6.987], [-1.8, -2.469, 6.987], [-1.8, -12.414, 6.987], [-1.794, -9.339, 7.019], [-1.794, -4.367, 7.019], [-1.794, -14.312, 7.019], [-0.896, -9.942, 8.59], [-0.896, -4.969, 8.59], [-0.896, -14.914, 8.59], [-0.896, -6.867, 8.59], [-0.896, -1.894, 8.59], [-0.896, -11.84, 8.59], [-4.479, -7.456, 8.59], [-4.479, -2.483, 8.59], [-4.479, -12.428, 8.59], [-4.479, -9.353, 8.59], [-4.479, -4.38, 8.59], [-4.479, -14.326, 8.59], [-3.578, -9.947, 10.122], [-3.579, -4.959, 10.141], [-3.58, -14.916, 10.144], [-1.797, -7.451, 10.126], [-1.785, -2.474, 10.146], [-1.791, -12.441, 10.124], [-3.583, -6.856, 10.135], [-3.585, -1.899, 10.154], [-3.575, -11.842, 10.131], [-1.799, -9.342, 10.118], [-1.784, -4.376, 10.145], [-1.784, -14.335, 10.148], [-0.891, -9.946, 11.645], [-0.885, -4.979, 11.699], [-0.877, -14.891, 11.724], [-4.485, -7.473, 11.674], [-4.474, -2.484, 11.73], [-4.473, -12.408, 11.69], [-0.888, -6.869, 11.684], [-0.88, -1.875, 11.71], [-0.887, -11.823, 11.649], [-4.487, -9.35, 11.652], [-4.477, -4.385, 11.715], [-4.466, -14.301, 11.707], [-3.613, -9.885, 13.236], [-3.578, -5.041, 13.231], [-3.53, 0.039, 13.226], [-3.576, -6.931, 13.214], [-3.55, -1.848, 13.23], [-3.587, -11.767, 13.234], [-1.79, -7.493, 13.193], [-1.793, -2.5, 13.218], [-1.795, -12.325, 13.216], [-1.8, -9.381, 13.181], [-1.812, -4.386, 13.201], [-1.782, -14.222, 13.221], [-3.869, -16.908, 15.122], [-3.977, -14.117, 15.723], [-4.814, -11.915, 14.71], [-4.013, -7.613, 15.005], [-4.135, -19.653, 15.726], [-6.493, -16.817, 15.686], [-6.591, -14.154, 15.067], [-6.109, -9.699, 14.752], [-6.586, -7.311, 15.712], [-6.762, -19.552, 15.054], [-5.262, -18.192, 17.565], [-5.266, -15.279, 17.58], [-5.152, -12.171, 17.438], [-5.269, -9.219, 17.427], [-5.238, -6.24, 17.608], [-2.578, -18.216, 17.446], [-2.545, -15.321, 17.504], [-2.45, -12.25, 17.237], [-2.594, -9.353, 17.157], [-2.594, -6.175, 17.524], [-3.894, -16.709, 19.439], [-3.894, -13.726, 19.439], [-3.894, -10.742, 19.439], [-3.894, -7.759, 19.439], [-3.894, -19.693, 19.439], [-6.581, -16.709, 19.439], [-6.581, -13.726, 19.439], [-6.581, -10.742, 19.439], [-6.581, -7.759, 19.439], [-6.581, -19.693, 19.439], [-5.237, -18.201, 21.433], [-5.237, -15.218, 21.433], [-5.237, -12.234, 21.433], [-5.237, -9.25, 21.433], [-5.237, -6.267, 21.433], [-2.55, -18.201, 21.433], [-2.55, -15.218, 21.433], [-2.55, -12.234, 21.433], [-2.55, -9.25, 21.433], [-2.55, -6.267, 21.433]]}, "notes_on_the_results": {"warnings": ["The first layer's atoms have moved sideways against one another by 0.6 Å in rms, so that layer has turned or rearranged under the rest of the film, and the results are for that structure. In PET-MAD this placing takes 1.73 J/m² to part, against a median of 1.72 for all 16."]}, "run_times": ["search of a film's placings with PET-MAD (112 atoms): 102 s on 16 vCPUs (AMD EPYC).", "r²SCAN+rVV10 relaxation of a slab, 5 runs (40 to 112 atoms): 62 to 682 s each on 16 vCPUs (AMD EPYC, Intel Xeon).", "r²SCAN+rVV10 levels of a slab (112 atoms): 48 s on 16 vCPUs (AMD EPYC)."]}